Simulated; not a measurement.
{"formula": "CuAu5Ga4", "space_group": "C2/m", "property": "Mössbauer parameters", "of": {"nucleus": "197Au"}, "method": {"name": "r²SCAN", "program": "dft", "known_error": "Those of linear gold(I) were 11 to 38% too small, and those of square-planar gold(III) up to 1.9 mm/s off, most of all where the measured one is near zero."}, "notes": ["Spin–orbit coupling is left out, which can move the gradients at and beside Au. In our tests it moved some heavy elements' by next to nothing, and Bi's in Bi₂Se₃ by over half.", "The line was fitted to shifts from −1.47 to +2.45 mm/s, so one outside that range may be further off."], "values": {"sites": {"Au1": {"isomer_shift_mm_per_s": null, "quadrupole_splitting_mm_per_s": -2.74, "Vzz_1e21_V_per_m2": -25.2, "asymmetry": 0.39, "Vzz_axis": "along c (towards a neighbouring Cu)"}, "Au2": {"isomer_shift_mm_per_s": null, "quadrupole_splitting_mm_per_s": -1.96, "Vzz_1e21_V_per_m2": -18.1, "asymmetry": 0.39, "Vzz_axis": "towards a neighbouring Au"}, "Au3": {"isomer_shift_mm_per_s": null, "quadrupole_splitting_mm_per_s": -2.65, "Vzz_1e21_V_per_m2": -24.8, "asymmetry": 0.19, "Vzz_axis": "towards a neighbouring Au"}}}, "structure": {"cell": {"a": 18.417, "b": 3.548, "c": 5.508, "beta": 100.25}, "sites": [["Cu", "2a", 0, 0, 0], ["Au", "2c", 0, 0, 0.5], ["Au", "4i", 0.294, 0, 0.8822], ["Au", "4i", 0.3172, 0, 0.3977], ["Ga", "4i", 0.1197, 0, 0.2855], ["Ga", "4i", 0.4277, 0, 0.1707]], "relaxed_in": "r²SCAN", "starting_structure": "a calculated one from the Alexandria database"}, "ground_state": {"method": "r²SCAN", "program": "dft", "energy_above_hull_meV_per_atom": 50, "magnetic_order": "none"}, "notes_on_the_results": {"notes": ["The parameters are for atoms at rest. Velocities are for the γ ray of 77.3 keV. The splitting has the sign of eQVzz, for the ground level's tabulated quadrupole moment Q of +547 mb (Stone, IAEA, INDC(NDS)-0833, 2021). A site's number counts its element's sites in the structure's order.", "At Au1 the isomer shift comes out as +3.36 mm/s.", "At Au2 the isomer shift comes out as +2.00 mm/s.", "At Au3 the isomer shift comes out as +2.72 mm/s.", "By Löwdin's projections in the DFT code, Au1's d orbitals hold 9.60 electrons, and dxy + dx²−y² − (dxz + dyz)/2 − dz² is +0.03, with z along the axis of Vzz; Au2's d orbitals hold 9.66 electrons, and dxy + dx²−y² − (dxz + dyz)/2 − dz² is +0.01, with z along the axis of Vzz; Au3's d orbitals hold 9.65 electrons, and dxy + dx²−y² − (dxz + dyz)/2 − dz² is +0.04, with z along the axis of Vzz. These counts move charge from anions to cations, so they compare only between sites with like neighbours, and to about 0.03 electron. A positive imbalance makes Vzz more positive, but uneven p orbitals, which aren't counted, often outweigh it.", "The isomer shift is against a source in Pt, from the density at the nucleus by a straight line that is fitted to the measured shifts of 12 sites. It misses those by nearly a fifth of their range, so the shift isn't given as a value."]}, "run_times": {"this_property": ["r²SCAN single point with electric field gradients (10 atoms, 2,496 k-points): 95 s on 16 vCPUs (Intel Xeon).", "r²SCAN single point with electric field gradients on a coarser k-mesh as a check (10 atoms, 1,080 k-points): 1.8 min on 4 vCPUs (Intel Xeon).", "r²SCAN single point (10 atoms, 560 k-points): 20 s on 16 vCPUs (AMD EPYC).", "Together these used 38 vCPU-minutes."]}}